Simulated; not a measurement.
{"formula": "SrZnPuO5", "space_group": "C2/c", "property": "band gap", "method": {"name": "HSE06, without phonons or spin–orbit coupling", "program": "dft", "known_error": "We have no test on such magnets, and in our tests on four magnetic dioxides of actinides HSE06 missed the measured gap by 0.3 eV on average."}, "notes": ["Whether the gap is direct is judged in the zone of the magnetic cell, which is twice as large as the crystal's primitive cell and folds its bands.", "Spin–orbit coupling, which is left out, splits a partly filled f shell, and may change this gap markedly.", "The remaining notes are on the crystal's structure and ground state.", "A partly filled 5f shell has several states in r²SCAN, and a calculation can end in one that is up to 0.1 eV per atom above the lowest, with another gap and another ranking of the magnetic orders.", "r²SCAN puts the filled 5f levels of plutonium too high and the empty ones too low, so the real gap may be much wider than r²SCAN's, as it was by 1.5 to 2 eV in our tests of three dioxides.", "r²SCAN can choose the wrong magnetic order, or give one to a crystal that really has none."], "caution": "The crystal's structure or ground state is in some doubt; see the notes after the results.", "structure": {"cell": {"a": 7.112, "b": 9.565, "c": 7.973, "beta": 116.01}, "sites": [["Sr", "4e", 0, 0.3257, 0.25], ["Zn", "4e", 0, 0.6943, 0.25], ["Pu", "4a", 0, 0, 0], ["O", "4e", 0, 0.0694, 0.25], ["O", "8f", 0.0985, 0.2041, 0.5956], ["O", "8f", 0.2014, 0.4505, 0.9037]], "relaxed_in": "r²SCAN", "starting_structure": "a calculated one from the Alexandria database"}, "values": {"band_gap_eV": 2.5, "gap_type": "direct", "least_direct_gap_eV": 2.5, "band_gap_with_spin_orbit_eV": null}, "ground_state": {"method": "r²SCAN", "program": "dft", "energy_above_hull_meV_per_atom": 79, "band_gap_eV": 0.88, "band_gap_with_spin_orbit_eV": 0.75, "magnetic_order": "antiferromagnetic"}, "notes_on_the_results": {"notes": ["HSE06 with spin–orbit coupling isn't set up here for magnets. The change that the coupling makes in r²SCAN would leave a gap of 2.37 eV, but what it does to this partly filled shell there needn't hold in HSE06.", "The remaining notes are on the crystal's structure and ground state.", "The ground state's moments on plutonium are the spins alone, without the orbital moments that spin–orbit coupling brings. The real moments on plutonium, and their order, may be quite different, or they may vanish.", "The ground state's band edges weren't searched for again with spin–orbit coupling, so its gap with that may be too wide."]}, "run_times": {"this_property": ["HSE06 single point with band energies, 2 runs (32 atoms, 18 k-points, bands at 7 k-points, spin-polarised): 27 to 29 min each on 16 vCPUs (Intel Xeon).", "PBEsol+U single point, 2 runs (32 atoms, 6 k-points, spin-polarised): 48 to 71 s each on 4 vCPUs (Intel Xeon).", "PBEsol+U search for the lowest filling of the orbitals (32 atoms, 6 k-points, spin-polarised, light settings): 2.8 min on 4 vCPUs (Intel Xeon).", "Together these used 15 vCPU-hours."]}}